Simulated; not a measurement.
{"formula": "Hf2Ir6B", "space_group": "Fm-3m", "property": "optical response and colour of a metal", "method": {"name": "r²SCAN", "program": "dft", "known_error": "In our tests on 21 metals, its reflectance near 633 nm missed the measured one by 4 percentage points in the median, but by 19 to 28 in copper, TiN and AuAl₂, and in an earlier test by 38 in VN."}, "notes": ["The spectrum is that of independent particles, without local fields or spin–orbit coupling. The free electrons' damping isn't calculated, but taken as 0.1 eV. The transitions between bands are smeared by 0.1 eV, and their lifetimes, which would smooth peaks and dips, are left out.", "A reflectance is a flat surface's at normal incidence, and the colour is that of its mirror reflection in daylight. They and ε are means over polarisations. The film is free-standing and has that mean ε, and the sunlight is AM1.5G. The sphere is far smaller than the wavelength, and a value for a range is a mean over photon energy.", "The lowest plasmon is taken as the first energy at which ε₁ rises through zero with an ε₂ under 2, or under 5 if that zero is sharp."], "values": {"unscreened_plasma_energy_of_free_electrons_eV": 4.37, "lowest_plasmon_eV": null, "interband_onset_eV": null, "reflectance_percent": {"450 nm": 48, "550 nm": 48, "633 nm": 47, "650 nm": 47}, "permittivity_at_633_nm": {"ε1": 14, "ε2": 18}, "interband_ε2": {"0.5 eV": 18, "0.75 eV": 21, "1 eV": 21, "1.25 eV": 22, "1.5 eV": 18, "2 eV": 18, "3 eV": 28, "5 eV": 13}, "colour_CIELAB": {"L*": 75, "a*": -1, "b*": -1, "C*": 1}, "sunlight_absorbed_by_an_opaque_piece_percent": 49, "daylight_through_a_10_nm_film_percent": 22, "absorption_of_a_small_sphere_in_water_um2_per_um3": {"400 to 700 nm": 6.9, "700 to 1350 nm": 4.8}, "mean_interband_ε2_from_800_to_2500_nm": 20}, "structure": {"cell": {"a": 8.047}, "sites": [["Hf", "8c", 0.25, 0.25, 0.25], ["Ir", "24e", 0.2576, 0, 0], ["B", "4a", 0, 0, 0]], "relaxed_in": "r²SCAN", "starting_structure": "a calculated one from the Open Quantum Materials Database"}, "ground_state": {"method": "r²SCAN", "program": "dft", "energy_above_hull_meV_per_atom": 0, "magnetic_order": "none"}, "notes_on_the_results": {"notes": ["The mean ε₁ first rises through zero at 0.75 eV, but with an ε₂ of 25 that is too damped to count as a plasmon. The mean ε has no plasmon up to 24 eV.", "Up to 8 eV, the mean ε₂ of the transitions between bands has local peaks of 22 at 1.2 eV, 30 at 3.2 eV, 30 at 4.0 eV and 11 at 6.1 eV. It is already over 1 at 0.3 eV, the lowest energy that is looked at, so no onset is given.", "Between 0.5 and 5 eV, a small sphere of it in water absorbs with its most prominent peak at 2.56 eV, where its cross-section for each volume is 8.1 μm² per μm³ and ε is 13 + 18i. By 5 eV that cross-section has risen further, to 38. The sphere's plasmon needs ε₁ near −3.5 and a small ε₂."]}, "run_times": {"this_property": ["r²SCAN single point with independent-particle optics (9 atoms, 8×8×8 k-mesh, 161 bands, k·p interpolation between the k-points): 67 s on 4 vCPUs (AMD EPYC)."]}}